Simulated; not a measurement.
{"formula": "BaSrAgBi", "space_group": "F-43m", "property": "lattice thermal conductivity", "of": {"temperature_K": 600}, "method": {"name": "the phonons' Boltzmann equation with three-phonon, four-phonon and isotope scattering, and wave-like tunnelling between branches, on forces from r²SCAN+rVV10", "program": "The DFT code, phono3py 4.13 and FourPhonon 1.3, with our own scripts for the force constants", "known_error": "In our tests near 300 K, some in PBEsol, crystals that were too anharmonic for this method or had imaginary modes came out at 0.3 to 4 times the measured value."}, "notes": ["Ba and Sr are ordered here on sites with like surroundings, over which a real sample may mix them at random. The conductivity is the ordered model's. Scattering by disorder is left out, so the disordered alloy's may be several times lower, above all where it mixes unlike masses.", "Wavevectors q are in the reciprocal axes of the conventional cell.", "The vibrations are calculated without spin–orbit coupling, which can shift them with such heavy atoms."], "caution": "Some of these results are doubtful; see the notes after them.", "values": {"conductivity_W_per_m_K": null}, "structure": {"cell": {"a": 8.171}, "sites": [["Ba", "4a", 0, 0, 0], ["Sr", "4b", 0.5, 0.5, 0.5], ["Ag", "4c", 0.25, 0.25, 0.25], ["Bi", "4d", 0.75, 0.75, 0.75]], "relaxed_in": "r²SCAN+rVV10", "starting_structure": "a calculated one from the Alexandria database"}, "ground_state": {"method": "r²SCAN+rVV10", "program": "dft", "energy_above_hull_meV_per_atom": 77, "magnetic_order": "none"}, "notes_on_the_results": {"notes": ["The conductivity isn't settled, since in displacements as large as thermal motion's at 600 K the cubic forces are 33.4% of the harmonic ones, and we trust force constants of the lattice at rest only up to 30%. The fitted force constants give no imaginary phonon.", "Its phonons' widths are on average 10.1% of their frequencies, where we trust this perturbation theory only up to 8%. Without four-phonon scattering, whose calculated rates are unsure once they are so high, the mean width would be 6.4%. The solution itself came to 0.49 W/(m K), as a mean over directions. That and the figures below may be far off, and count as no values. In our tests, crystals that were too anharmonic mostly came out at 0.4 to 0.9 times their measured conductivities, but CuI at 4 times. The force constants were fitted to the forces in 84 randomly displaced supercells, with Born charges found by perturbation theory with r²SCAN.", "The heat capacity is 1.21 MJ/(m³ K). In displacements as large as classical thermal motion's, the cubic forces are 33% of the harmonic ones. The strongest bonds set that figure, which says little of a loosely held atom. Over all the modes, most of which carry little heat, the phonons' widths are on average 10.1% of their frequencies, and would be 6.4% without four-phonon scattering. Four-phonon collisions make 24% of the scattering of those that carry the heat.", "Half of the heat is carried by phonons below 34 cm⁻¹, and nine tenths below 88, in a spectrum that reaches 123. Half is carried by free paths of over 2.9 nm, in modes that hold 2.7% of the heat capacity. Half is carried by phonons that are faster than 1.3 km/s, and half by those that live longer than 2.4 ps. These medians follow whichever modes still carry the heat, so more scattering can raise them.", "By frequency, in steps of 20 cm⁻¹ from zero, the shares of the heat are 27, 32, 7, 17, 11 and 6%. By branch, counted from the lowest at each wavevector, the first 6 carry 17, 22, 24, 1, 1 and 6%, and the other 6 together 30%.", "These are the 8 modes with the largest shares of the heat on this mesh of 3,375 wavevectors, each with its number of equivalent wavevectors, its frequency, speed and lifetime, and their joint share: branch 3 at q = (2/15, 0, 0), ×6, 17 cm⁻¹, 2.9 km/s, 27 ps, 5.6%; branch 3 at q = (1/5, 1/15, 1/15), ×24, 26 cm⁻¹, 2.7 km/s, 7.3 ps, 3.9%; branch 2 at q = (2/15, 2/15, 0), ×12, 14 cm⁻¹, 1.6 km/s, 36 ps, 3.8%; branch 3 at q = (1/15, 1/15, 1/15), ×8, 14 cm⁻¹, 2.9 km/s, 9.9 ps, 2.8%; branch 3 at q = (2/15, 2/15, 0), ×12, 22 cm⁻¹, 2.8 km/s, 7.6 ps, 2.4%; branch 2 at q = (1/5, 1/5, 1/15), ×24, 20 cm⁻¹, 1.4 km/s, 18 ps, 2.3%; branch 1 at q = (1/15, 1/15, 1/15), ×8, 8 cm⁻¹, 1.7 km/s, 22 ps, 2.3%; branch 2 at q = (1/15, 1/15, 1/15), ×8, 8 cm⁻¹, 1.7 km/s, 22 ps, 2.3%. The modes nearest Γ also stand for the longer waves that the mesh misses, so their shares, and those of the lowest frequencies, depend on the mesh. The four-phonon rates are sampled at random, so the lifetime and share of a mode that is scattered mostly that way can be far off.", "It would be 29% higher without four-phonon scattering, the same with one isotope of each element, and 1% lower by relaxation times, which treat every collision as resisting the flow. Tunnelling between modes gives 23% of it, or 0.11 W/(m K), which is left out of the shares of the heat above. Our own correction for the longest sound waves, which phono3py's mesh samples poorly, gives 6% of the conductivity. In grains of 100 nm, whose walls scatter every phonon, it is 0.45 W/(m K), or 92% as much. That includes 0.11 W/(m K) of tunnelling, which was calculated again with the walls' scattering added to the modes' widths. Of the heat in those grains, tunnelling aside, half is carried below 37 cm⁻¹ and nine tenths below 90, and the lowest three branches carry 59%. Tunnelling isn't calculated again for the mean values without four-phonon scattering and with one isotope of each element, but is held at 0.11 W/(m K).", "By the fitted force constants, the lowest optical mode at Γ is 55 cm⁻¹, with 76% of its kinetic energy on Ag and 21% on Bi; and the lowest mode of the waves that double the cell, at X, is 36 cm⁻¹, moving the atoms mostly across the wavevector, with 45% of its kinetic energy on Bi, 31% on Ag and 21% on Ba. Under 40 cm⁻¹ the fit can be off by tens of cm⁻¹, and can hide a weak instability. A mode can be low because its atoms are heavy, so these shares needn't show which atom is held most loosely.", "At 600 K its phonons are strongly damped. Heat then also shifts their frequencies, which is left out, and can change the value by a third or more.", "A separate calculation of its harmonic spectrum, by frozen waves, found no imaginary mode at its own wavevectors.", "The remaining notes are on the crystal's structure and ground state.", "In r²SCAN+rVV10, a gap as narrow as this crystal's is often half the real one, or less."]}, "run_times": {"this_property": ["Drawing of randomly displaced supercells: 1 s on 4 vCPUs (AMD EPYC).", "r²SCAN+rVV10 single point, 88 runs: from 10 s (16 atoms, 3×3×3 k-mesh) to 62 s (32 atoms, 48 k-points) on 16 vCPUs (AMD EPYC), summing to 35 min.", "r²SCAN DFPT permittivity and Born charges with their ground state (4 atoms, 7×7×7 k-mesh, 11×11×11 k-mesh for the density and further k-points of its own for the field's response): 2.7 min on 4 vCPUs (AMD EPYC).", "phono3py and FourPhonon, phonon Boltzmann transport with three-phonon scattering and randomly sampled four-phonon processes, after a fit of force constants to given forces (4 atoms, 3,375 three-phonon q-points): 1.7 min on 16 vCPUs (AMD EPYC).", "Together these used 10 vCPU-hours."]}}